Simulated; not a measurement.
{"formula": "Sr2AgIn3Ga4", "space_group": "P-4m2", "property": "plasma frequency and Fermi velocity", "method": {"name": "r²SCAN", "program": "The DFT code and BoltzTraP2 26.3.1", "known_error": "In our tests on 28 metals, its plasma frequencies missed the measured ones by 13% in the median and were mostly too high, most of all in the magnets Fe and FeSn, at 1.7 and 2.6 times the measured."}, "notes": ["BoltzTraP2 interpolated the bands from 3705 irreducible k-points. The sums over the Fermi surface are at 300 K, without spin–orbit coupling. The plasma frequency is Drude's, unscreened. All electrons are taken to have one mean free path λ, which isn't calculated. Correlations that make electrons heavier are left out."], "structure": {"cell": {"a": 4.557, "c": 11.562}, "sites": [["Sr", "2g", 0, 0.5, 0.2461], ["Ag", "1a", 0, 0, 0], ["In", "1b", 0.5, 0.5, 0], ["In", "2g", 0, 0.5, 0.6367], ["Ga", "1c", 0.5, 0.5, 0.5], ["Ga", "1d", 0, 0, 0.5], ["Ga", "2g", 0, 0.5, 0.8677]], "relaxed_in": "r²SCAN", "starting_structure": "a calculated one from the Alexandria database"}, "values": {"plasma_frequency_eV": 4.18, "rms_fermi_velocity_1e5_m_per_s": 7.42, "resistivity_times_mean_free_path_1e-16_ohm_m2": 22.1, "lowest_plasma_frequency_eV": 2.59, "highest_plasma_frequency_eV": 4.78, "resistivity_times_mean_free_path_along_best_axis_1e-16_ohm_m2": 17.4, "resistivity_times_mean_free_path_along_worst_axis_1e-16_ohm_m2": 48.4}, "ground_state": {"method": "r²SCAN", "program": "dft", "energy_above_hull_meV_per_atom": 48, "magnetic_order": "none"}, "notes_on_the_results": {"notes": ["The plasma frequency is 4.78 eV in the ab plane and 2.59 along c, with a root mean square of 4.18. On their own k-mesh, these sums have 0.29 states per eV and atom at the Fermi level.", "The resistivity times λ is 17.4 × 10⁻¹⁶ Ω m² in the ab plane and 48.4 along c, with a harmonic mean of 22.1."]}, "run_times": {"this_property": ["r²SCAN single point with band energies (10 atoms, 196 k-points, bands at 40 k-points): 27 s on 4 vCPUs (AMD EPYC).", "r²SCAN single point with band energies, 11 runs (10 atoms, 196 k-points): from 14 s (bands at 93 k-points) to 77 s (bands at 1,852 k-points) on 16 vCPUs (AMD EPYC), summing to 8.0 min.", "BoltzTraP2, band interpolation and Boltzmann transport, 5 runs (10 atoms, 4 bands): from 4 s (40 irreducible k-points) to 24 s (1,350 irreducible k-points) on 4 vCPUs, summing to 60 s.", "BoltzTraP2, band interpolation and Boltzmann transport (10 atoms, 4 bands, 3,705 irreducible k-points): 68 s on 32 vCPUs (AMD EPYC).", "Together these used 2.8 vCPU-hours."]}}